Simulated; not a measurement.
{"formula": "Ba3In2(HPO3)6", "space_group": "R-3", "property": "electric field gradients and quadrupole couplings", "method": {"name": "r²SCAN", "program": "dft", "known_error": "In our tests on 74 crystals, 83 quadrupole couplings of various elements lay typically 10% from the measured ones, and within 25% four times in five, though small ones can be far off."}, "notes": ["The gradients are for atoms at rest. Vzz is the tensor's principal value of largest size. A coupling is the size of eQVzz/h, for the isotope's tabulated quadrupole moment Q (Stone, IAEA, INDC(NDS)-0833, 2021). A site's number counts its element's sites in the structure's order.", "Spin–orbit coupling is left out, which can move the gradients at and beside In. In our tests it moved some heavy elements' by next to nothing, and Bi's in Bi₂Se₃ by over half.", "Our tests had no ²H. Where water or a CH₃, NH₃ or NH₄ group turns, a measured coupling is an average, and can be far smaller.", "The remaining notes are on the crystal's structure and ground state.", "The gap in r²SCAN is typically 20 to 30% too narrow, by our tests."], "caution": "Some of these results are doubtful; see the notes after them.", "values": {"sites": {"Ba": {"Vzz_1e21_V_per_m2": -11.4, "asymmetry": 0.6, "isotope": "137Ba", "quadrupole_coupling_size_MHz": 64.9, "highest_NQR_line_MHz": 34.4}, "In1": {"Vzz_1e21_V_per_m2": 3.15, "asymmetry": 0.0, "Vzz_axis": "along c", "isotope": "115In", "quadrupole_coupling_size_MHz": 58.7, "highest_NQR_line_MHz": 9.79}, "In2": {"Vzz_1e21_V_per_m2": -5.84, "asymmetry": 0.32, "Vzz_axis": "at 24° to its shortest bond (to O)", "isotope": "115In", "quadrupole_coupling_size_MHz": 109, "highest_NQR_line_MHz": 18.0}, "H1": {"Vzz_1e21_V_per_m2": 1.69, "asymmetry": 0.01, "isotope": "2H", "quadrupole_coupling_size_MHz": 0.116, "highest_NQR_line_MHz": 0.088}, "H2": {"Vzz_1e21_V_per_m2": 1.69, "asymmetry": 0.02, "isotope": "2H", "quadrupole_coupling_size_MHz": 0.117, "highest_NQR_line_MHz": 0.088}, "P1": {"Vzz_1e21_V_per_m2": 2.36, "asymmetry": 0.64}, "P2": {"Vzz_1e21_V_per_m2": 2.44, "asymmetry": 0.81}, "O1": {"Vzz_1e21_V_per_m2": 7.39, "asymmetry": 0.1, "isotope": "17O", "quadrupole_coupling_size_MHz": 4.57, "highest_NQR_line_MHz": 1.37}, "O2": {"Vzz_1e21_V_per_m2": 8.42, "asymmetry": 0.37, "isotope": "17O", "quadrupole_coupling_size_MHz": 5.21, "highest_NQR_line_MHz": 1.53}, "O3": {"Vzz_1e21_V_per_m2": 7.07, "asymmetry": 0.21, "isotope": "17O", "quadrupole_coupling_size_MHz": 4.38, "highest_NQR_line_MHz": 1.3}, "O4": {"Vzz_1e21_V_per_m2": 8.09, "asymmetry": 0.55, "isotope": "17O", "quadrupole_coupling_size_MHz": 5.01, "highest_NQR_line_MHz": 1.43}, "O5": {"Vzz_1e21_V_per_m2": 8.86, "asymmetry": 0.27, "isotope": "17O", "quadrupole_coupling_size_MHz": 5.48, "highest_NQR_line_MHz": 1.62}, "O6": {"Vzz_1e21_V_per_m2": 9.27, "asymmetry": 0.26, "isotope": "17O", "quadrupole_coupling_size_MHz": 5.74, "highest_NQR_line_MHz": 1.7}}}, "structure": {"cell": {"a": 16.013, "c": 13.426}, "sites": [["Ba", "18f", 0.0095, 0.2599, 0.9167], ["In", "3a", 0, 0, 0], ["In", "9e", 0.5, 0, 0], ["H", "18f", 0.0295, 0.8729, 0.576], ["H", "18f", 0.0362, 0.9377, 0.7707], ["P", "18f", 0.017, 0.1501, 0.1787], ["P", "18f", 0.0543, 0.8018, 0.5571], ["O", "18f", 0.014, 0.52, 0.2778], ["O", "18f", 0.0295, 0.2946, 0.402], ["O", "18f", 0.0506, 0.812, 0.8429], ["O", "18f", 0.0565, 0.1297, 0.0822], ["O", "18f", 0.056, 0.7923, 0.4437], ["O", "18f", 0.1059, 0.2098, 0.2436]], "relaxed_in": "r²SCAN", "starting_structure": "a measured one from the Crystallography Open Database"}, "ground_state": {"method": "r²SCAN", "program": "dft", "energy_above_hull_meV_per_atom": 0, "magnetic_order": "none"}, "notes_on_the_results": {"notes": ["By Löwdin's projections, In1's p orbital along the axis of Vzz holds 0.37 electrons, and the two across it 0.40 each on average; In2's p orbital along the axis of Vzz holds 0.40 electrons, and the two across it 0.37 each on average. These counts move charge from anions to cations, so they compare only between sites with like neighbours, and to about 0.03 electron. In our tests an imbalance of under 0.2 electron followed the gradient poorly.", "Where the asymmetry is near 1, Vzz's sign and axis say little."]}, "run_times": {"this_property": ["r²SCAN single point with electric field gradients (70 atoms, 54 k-points): 28 s on 16 vCPUs (AMD EPYC).", "r²SCAN single point (70 atoms, 54 k-points): 55 s on 16 vCPUs (AMD EPYC).", "Together these used 22 vCPU-minutes."]}}